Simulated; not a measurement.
{"formula": "La6NiRhIr2", "space_group": "R3", "property": "electric field gradients and quadrupole couplings", "method": {"name": "r²SCAN", "program": "our DFT code", "known_error": "These runs use's own PAW data, which differ from the ground state's."}, "notes": ["The gradients are for atoms at rest. Vzz is the tensor's principal value of largest size. A coupling is the size of eQVzz/h, for the isotope's tabulated quadrupole moment Q (Stone, IAEA, INDC(NDS)-0833, 2021). A site's number counts its element's sites in the structure's order.", "Spin–orbit coupling is left out, which can move the gradients at and beside Ir. In our tests it moved some heavy elements' by next to nothing, and Bi's in Bi₂Se₃ by over half."], "caution": "Some of these results are doubtful; see the notes after them.", "values": {"sites": {"La1": {"Vzz_1e21_V_per_m2": 7.85, "asymmetry": 0.92, "isotope": "139La", "quadrupole_coupling_size_MHz": 39.1, "highest_NQR_line_MHz": 7.62}, "La2": {"Vzz_1e21_V_per_m2": 7.97, "asymmetry": 0.88, "isotope": "139La", "quadrupole_coupling_size_MHz": 39.7, "highest_NQR_line_MHz": 7.8}, "Ni": {"Vzz_1e21_V_per_m2": -3.24, "asymmetry": 0.0, "isotope": "61Ni", "quadrupole_coupling_size_MHz": 12.7, "highest_NQR_line_MHz": 6.34}, "Rh": {"Vzz_1e21_V_per_m2": -5.91, "asymmetry": 0.0}, "Ir1": {"Vzz_1e21_V_per_m2": -12.2, "asymmetry": 0.0, "Vzz_axis": "along c (towards a neighbouring Rh)", "isotope": "191Ir", "quadrupole_coupling_size_MHz": 240, "highest_NQR_line_MHz": 120}, "Ir2": {"Vzz_1e21_V_per_m2": -13.6, "asymmetry": 0.0, "Vzz_axis": "along c (towards a neighbouring Ni)", "isotope": "191Ir", "quadrupole_coupling_size_MHz": 268, "highest_NQR_line_MHz": 134}}}, "structure": {"cell": {"a": 7.188, "c": 19.744}, "sites": [["La", "9b", 0.0016, 0.3368, 0], ["La", "9b", 0.004, 0.6686, 0.8342], ["Ni", "3a", 0, 0, 0.4258], ["Rh", "3a", 0, 0, 0.9204], ["Ir", "3a", 0, 0, 0.0802], ["Ir", "3a", 0, 0, 0.5809]], "relaxed_in": "r²SCAN", "starting_structure": "a calculated one from the Alexandria database"}, "ground_state": {"method": "r²SCAN", "program": "our DFT code", "energy_above_hull_meV_per_atom": 44, "magnetic_order": "none"}, "notes_on_the_results": {"notes": ["By Löwdin's projections in our DFT code, Ir1's d orbitals hold 8.11 electrons, and dxy + dx²−y² − (dxz + dyz)/2 − dz² is +0.03, with z along the axis of Vzz; Ir2's d orbitals hold 8.13 electrons, and dxy + dx²−y² − (dxz + dyz)/2 − dz² is +0.04, with z along the axis of Vzz. These counts move charge from anions to cations, so they compare only between sites with like neighbours, and to about 0.03 electron. A positive imbalance makes Vzz more positive, but uneven p orbitals, which aren't counted, often outweigh it.", "The gradient at Ir1 and Ir2 is less sure than the known error says.", "The gradient at Ni is less sure than the known error says. In our repeats of gradients over 0.3 × 10²¹ V/m² that passed our other checks, our DFT code's and VASP's sizes differed by over a quarter at 17 of 48 sites of Ni, against 4% of the sites of most other elements.", "At La1, La2, Ni and Rh, a coarser mesh of k-points may change the gradient by up to a quarter, or by 0.04 × 10²¹ V/m² where it is small.", "Where the asymmetry is near 1, Vzz's sign and axis say little."]}, "run_times": {"this_property": ["Our DFT code, r²SCAN single point with electric field gradients (10 atoms, 12×12×12 k-mesh): 85 s on 16 vCPUs (Intel Xeon).", "Our DFT code, r²SCAN single point with electric field gradients on a coarser k-mesh as a check (10 atoms, 9×9×9 k-mesh): 4.0 min on 4 vCPUs (Intel Xeon).", "Our DFT code, r²SCAN single point (10 atoms, 7×7×7 k-mesh): 28 s on 16 vCPUs (AMD EPYC).", "Together these used 46 vCPU-minutes."]}}